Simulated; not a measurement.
{"material": "amorphous SiO₂/largely crystalline HfO₂ with an oxide layer of Sc", "family": "dipole layers between amorphous silica and largely crystalline hafnia", "design": {"dopant": "Sc", "codopant": null, "share": 50}, "added_cations_1e14_per_cm2": {"Sc": 7.26}, "method": "Learned potentials made this structure. NEP89 quenched the two films, and PET-MAD relaxed them, and then, with every mass set to 25 u, melted the middle of the stack at 5000 K, held it at 3200 K for 4.5 ps, cooled it to 1400 K in 9 ps and then to 100 K, and relaxed it. r²SCAN at 500 eV (PAW, Γ point, dipole correction) then relaxed it for up to 12 steps, towards 0.12 eV/Å. Atoms tagged 0 stayed where the potentials put them, and those tagged 2 moved as one body. The undoped stacks' and crystalline oxides' values were calculated beforehand in the DFT code, with the same PAW files. A threshold shift is the vacuum step of a blank, which is the same stack with a layer of HfO₂, less this stack's.", "check_against_measurements": "This method missed its check: for six elements, differences between mean shifts were 0.32 V off, where 0.25 was allowed and predicting no change gives 0.44. That supports a large change's direction, and not its size. The other quantities are unchecked. Measured with Sc alone, in other stacks: −0.05 V for a whole film of its oxide, with fixed charge taken out (Adachi et al., ECS Transactions 11(4), 157, 2007).", "limits": "There is no silicon channel, gate metal or fixed charge, and the layer was put at the interface by hand. The potentials have no explicit long-range electrostatics. PET-MAD's energies favour large dipoles more than r²SCAN's do, so it probably exaggerates differences between layers. The slab's free faces can set its gap. The melt's height is fixed by an assumed volume for each oxide, which the added thickness mostly repeats.", "note": "This is one small glass. Its step scatters from glass to glass by 0.6 to 1.2 V, depending on the layer, so only the mean of many is a prediction. A state's shares are as the DFT code divides it among the atoms, and another division would give other shares.", "zero_of_the_shifts": "The blank only adds HfO₂ to HfO₂, which should shift nothing, yet its vacuum step lies 0.26 ± 0.05 V from that of the stack with no layer, for an unknown cause. So the zero of these shifts is unsure by about that much, and those from the blank were mostly more negative than the measured ones. This layer's mean shift is negative from the blank and positive from the stack with no layer, so the calculation doesn't show which way it moves a threshold.", "threshold_shift_of_all_cells_V": {"mean": -0.062, "standard_error": 0.065, "cells": 127, "mean_from_the_stack_with_no_layer": 0.209}, "r2SCAN": {"vacuum_step_hafnia_less_silica_eV": -0.981, "slab_gap_eV": 3.959, "highest_filled_state_shares": {"O": 0.96, "Si": 0.0, "Hf": 0.04, "Sc": 0.0}, "lowest_empty_state_shares": {"O": 0.46, "Si": 0.01, "Hf": 0.36, "Sc": 0.17}, "threshold_shift_V": -0.943, "largest_force_left_eV_per_angstrom": 0.099, "dopants": {"Sc": {"effective_coordination_number": 4.93, "oxygen_bond_angstrom": 2.087, "share_of_its_oxygens_on_Si": 0.41, "share_of_its_oxygens_on_Hf": 0.62}}, "Si_O_Si_bridges": 43, "oxygens_on_one_Si": 10, "O_O_bonds": 0}, "structure_from_the_learned_potentials": {"cell_angstrom": [10.5, 10.5, 29.0], "elements": "O O O O O Si O Si O O O O Si O Si O Si O Si O O O O Si O Si Si Si O Si O O O Si O Si Si O Si Si O O Si O O Si O Si O O O O O O O Si Si O O O O Si O O O O O O Si O O Si O O O O Hf O Hf Hf Hf Hf O O O O O O O Hf O O O O O O Hf O Hf Hf O O O O O O Hf O O O O Hf O Hf O O O Hf O Hf O O O O Hf O O O O O Hf Hf Hf O O Hf Hf O O Hf O Hf Hf Hf Sc O Sc Sc Sc O O O Sc O Sc O O O O Sc O Sc O O", "tags": "11101000101010011001111111101001000111111101001000110011101000000100001011211122222121222121112122121111212211212121222222112212221211111211211211111111111111111111", "positions_angstrom": [[3.562, 2.242, 9.926], [2.577, 7.782, 10.13], [5.548, 5.694, 12.268], [7.817, 4.798, 8.171], [9.582, 5.198, 10.275], [1.522, 1.25, 6.42], [5.402, 3.393, 7.914], [4.64, 0.647, 6.551], [4.73, 0.616, 11.116], [2.52, 8.545, 5.6], [4.426, 4.814, 9.938], [1.077, 5.396, 6.901], [4.18, 0.77, 9.525], [9.558, 6.74, 8.132], [8.636, 4.002, 7.015], [9.33, 0.896, 9.0], [1.781, 7.786, 11.532], [3.071, 0.876, 6.306], [10.462, 2.067, 8.774], [2.632, 8.184, 12.848], [0.771, 9.136, 11.496], [7.468, 6.735, 9.804], [2.766, 1.634, 12.594], [10.295, 5.323, 11.755], [0.404, 1.428, 12.831], [9.739, 9.209, 12.141], [5.756, 5.973, 13.834], [1.106, 8.886, 6.318], [6.702, 3.753, 11.01], [4.436, 5.568, 5.919], [0.708, 10.421, 5.857], [0.524, 2.435, 10.22], [4.964, 9.688, 5.918], [10.241, 6.297, 6.713], [1.336, 2.779, 5.815], [7.366, 2.407, 11.65], [5.289, 4.461, 11.259], [7.196, 6.418, 14.445], [3.884, 2.01, 11.549], [8.326, 0.273, 10.072], [0.96, 6.444, 11.63], [8.785, 8.004, 11.651], [2.011, 4.146, 6.447], [9.09, 0.037, 11.518], [1.316, 8.785, 7.944], [4.153, 4.334, 8.399], [0.627, 3.966, 12.223], [5.995, 3.208, 6.39], [0.04, 7.7, 5.935], [4.352, 5.691, 7.54], [9.305, 5.665, 12.942], [7.179, 1.334, 10.433], [7.597, 3.036, 6.284], [9.241, 5.176, 6.045], [2.959, 10.227, 9.464], [10.49, 2.534, 11.754], [7.452, 8.102, 10.656], [9.753, 3.099, 7.756], [7.738, 9.342, 9.621], [5.626, 4.54, 5.525], [3.855, 8.33, 7.839], [4.02, 8.399, 6.209], [4.667, 7.1, 5.473], [5.421, 1.825, 5.786], [1.115, 1.322, 7.965], [6.156, 8.387, 11.531], [2.792, 3.655, 7.8], [5.012, 0.698, 8.136], [2.661, 8.774, 8.861], [3.067, 4.83, 5.405], [4.456, 3.382, 12.142], [8.626, 5.834, 9.101], [6.697, 9.393, 14.524], [0.066, 0.314, 17.538], [2.15, 2.158, 23.594], [7.171, 8.739, 17.92], [3.713, 9.725, 19.479], [7.06, 6.323, 17.21], [7.399, 8.556, 23.167], [2.148, 5.97, 22.072], [0.399, 8.557, 23.169], [0.399, 3.306, 23.169], [7.399, 7.083, 21.779], [9.242, 0.633, 20.005], [0.398, 9.808, 21.584], [7.584, 1.128, 18.098], [0.4, 1.835, 21.779], [5.65, 7.411, 23.593], [0.4, 4.558, 21.586], [3.437, 0.002, 15.87], [9.147, 9.85, 23.54], [10.161, 3.307, 18.419], [2.088, 5.714, 19.888], [9.052, 0.652, 15.464], [9.148, 2.158, 23.593], [7.708, 2.87, 16.122], [3.9, 8.556, 23.17], [7.398, 1.833, 21.779], [5.598, 1.542, 17.833], [5.648, 5.97, 22.071], [9.134, 5.943, 19.73], [5.558, 0.805, 16.028], [4.986, 3.398, 17.537], [9.267, 5.465, 15.899], [2.148, 7.409, 23.595], [9.312, 8.684, 19.248], [5.648, 0.72, 22.068], [9.149, 7.409, 23.594], [5.637, 0.287, 19.738], [4.246, 7.844, 19.064], [3.897, 4.556, 21.588], [0.39, 10.052, 19.426], [7.398, 9.807, 21.583], [2.632, 6.918, 18.43], [3.897, 9.806, 21.586], [4.354, 8.646, 16.269], [2.146, 9.851, 23.543], [2.148, 0.721, 22.07], [0.399, 7.084, 21.78], [9.149, 0.721, 22.068], [5.649, 2.16, 23.594], [5.648, 4.602, 23.545], [3.263, 2.149, 15.616], [1.82, 8.663, 18.926], [7.399, 3.305, 23.169], [3.899, 1.834, 21.78], [0.551, 6.085, 17.832], [3.898, 7.082, 21.783], [7.396, 4.557, 21.586], [2.146, 4.601, 23.546], [0.209, 4.838, 19.471], [9.149, 5.97, 22.07], [7.639, 10.045, 19.39], [9.376, 8.142, 16.287], [1.897, 8.882, 16.045], [10.487, 9.748, 15.757], [3.919, 3.988, 15.939], [9.148, 4.599, 23.542], [2.125, 0.475, 19.995], [9.347, 2.071, 17.006], [5.649, 9.851, 23.542], [0.757, 5.102, 16.001], [8.74, 7.194, 17.973], [3.899, 3.305, 23.17], [5.3, 8.996, 13.173], [6.847, 1.844, 13.065], [1.987, 10.343, 13.007], [6.23, 8.176, 16.183], [7.385, 4.831, 15.939], [3.83, 0.447, 17.884], [0.214, 3.068, 15.765], [2.982, 5.822, 16.677], [7.167, 0.953, 14.798], [3.842, 10.134, 13.931], [1.575, 2.489, 14.33], [4.778, 7.201, 14.209], [2.278, 4.347, 14.768], [0.883, 6.661, 14.796], [10.004, 9.027, 13.735], [2.8, 7.473, 15.004], [8.915, 2.8, 11.746], [9.325, 6.939, 14.395], [1.519, 0.447, 14.877], [5.451, 4.668, 14.813]]}, "structure_after_r2SCAN": {"cell_angstrom": [10.5, 10.5, 29.0], "elements": "O O O O O Si O Si O O O O Si O Si O Si O Si O O O O Si O Si Si Si O Si O O O Si O Si Si O Si Si O O Si O O Si O Si O O O O O O O Si Si O O O O Si O O O O O O Si O O Si O O O O Hf O Hf Hf Hf Hf O O O O O O O Hf O O O O O O Hf O Hf Hf O O O O O O Hf O O O O Hf O Hf O O O Hf O Hf O O O O Hf O O O O O Hf Hf Hf O O Hf Hf O O Hf O Hf Hf Hf Sc O Sc Sc Sc O O O Sc O Sc O O O O Sc O Sc O O", "tags": "11101000101010011001111111101001000111111101001000110011101000000100001011211122222121222121112122121111212211212121222222112212221211111211211211111111111111111111", "positions_angstrom": [[3.625, 2.282, 9.863], [2.478, 7.814, 10.139], [5.481, 5.84, 12.126], [7.817, 4.798, 8.171], [9.559, 5.213, 10.267], [1.522, 1.25, 6.42], [5.402, 3.393, 7.914], [4.64, 0.647, 6.551], [4.641, 0.658, 11.187], [2.52, 8.545, 5.6], [4.281, 4.87, 9.92], [1.077, 5.396, 6.901], [4.195, 0.782, 9.531], [9.558, 6.74, 8.132], [8.636, 4.002, 7.015], [9.322, 0.909, 8.97], [1.54, 7.928, 11.45], [3.071, 0.876, 6.306], [10.462, 2.067, 8.774], [2.261, 8.452, 12.784], [0.502, 9.231, 11.232], [7.476, 6.766, 9.788], [2.51, 1.839, 12.373], [10.158, 5.418, 11.777], [0.158, 1.52, 12.737], [9.56, 9.393, 12.028], [5.546, 6.379, 13.634], [1.106, 8.886, 6.318], [6.572, 3.86, 10.82], [4.436, 5.568, 5.919], [0.708, 10.421, 5.857], [0.543, 2.51, 10.184], [4.964, 9.688, 5.918], [10.241, 6.297, 6.713], [1.336, 2.779, 5.815], [7.24, 2.498, 11.388], [5.191, 4.561, 11.212], [6.962, 6.841, 14.286], [3.792, 2.112, 11.509], [8.192, 0.331, 9.929], [0.816, 6.538, 11.637], [8.579, 8.143, 11.719], [2.011, 4.146, 6.447], [8.82, 0.173, 11.436], [1.316, 8.785, 7.944], [4.153, 4.334, 8.399], [0.448, 4.032, 12.24], [5.995, 3.208, 6.39], [0.04, 7.7, 5.935], [4.352, 5.691, 7.54], [9.111, 5.768, 12.9], [7.021, 1.416, 10.163], [7.597, 3.036, 6.284], [9.241, 5.176, 6.045], [2.983, 10.228, 9.466], [10.346, 2.628, 11.644], [7.344, 8.16, 10.581], [9.753, 3.099, 7.756], [7.691, 9.361, 9.504], [5.626, 4.54, 5.525], [3.855, 8.33, 7.839], [4.02, 8.399, 6.209], [4.667, 7.1, 5.473], [5.421, 1.825, 5.786], [1.115, 1.322, 7.965], [5.989, 8.495, 11.332], [2.792, 3.655, 7.8], [5.012, 0.698, 8.136], [2.661, 8.774, 8.861], [3.067, 4.83, 5.405], [4.402, 3.464, 12.123], [8.626, 5.834, 9.101], [6.517, 9.78, 14.282], [-0.159, 0.797, 17.326], [1.84, 2.768, 23.364], [6.904, 9.22, 17.719], [3.383, 10.257, 19.286], [6.838, 6.781, 17.031], [7.09, 9.165, 22.938], [1.838, 6.579, 21.842], [0.09, 9.166, 22.94], [0.09, 3.915, 22.94], [7.09, 7.692, 21.55], [8.93, 1.211, 19.768], [0.089, 10.417, 21.355], [7.318, 1.579, 17.828], [0.09, 2.444, 21.55], [5.341, 8.02, 23.364], [0.09, 5.167, 21.357], [3.272, 0.326, 15.662], [8.838, 10.459, 23.311], [9.99, 3.927, 18.037], [1.781, 6.344, 19.634], [8.857, 1.006, 15.28], [8.839, 2.768, 23.363], [7.488, 3.261, 15.834], [3.59, 9.165, 22.941], [7.089, 2.442, 21.549], [5.332, 1.966, 17.596], [5.339, 6.579, 21.842], [8.856, 6.472, 19.538], [5.327, 1.138, 15.815], [4.794, 3.828, 17.293], [9.004, 5.807, 15.701], [1.839, 8.018, 23.366], [9.037, 9.233, 19.044], [5.339, 1.33, 21.839], [8.84, 8.018, 23.365], [5.345, 0.836, 19.506], [3.909, 8.398, 18.808], [3.588, 5.165, 21.358], [0.102, 10.626, 19.242], [7.089, 10.416, 21.354], [2.292, 7.524, 18.119], [3.588, 10.415, 21.356], [4.161, 8.948, 16.01], [1.837, 10.46, 23.314], [1.839, 1.33, 21.84], [0.09, 7.693, 21.551], [8.84, 1.33, 21.838], [5.34, 2.769, 23.364], [5.339, 5.211, 23.316], [3.084, 2.525, 15.356], [1.504, 9.227, 18.813], [7.09, 3.914, 22.94], [3.59, 2.443, 21.551], [0.204, 6.664, 17.607], [3.589, 7.692, 21.554], [7.087, 5.166, 21.357], [1.837, 5.21, 23.317], [-0.044, 5.407, 19.237], [8.84, 6.579, 21.841], [7.358, 10.559, 19.173], [9.084, 8.542, 16.061], [1.688, 9.139, 16.024], [10.289, 10.109, 15.632], [3.648, 4.393, 15.743], [8.839, 5.208, 23.313], [1.826, 1.089, 19.764], [9.13, 2.506, 16.753], [5.34, 10.46, 23.313], [0.479, 5.442, 15.864], [8.486, 7.695, 17.812], [3.59, 3.914, 22.941], [5.177, 9.464, 12.868], [6.702, 1.969, 12.798], [1.709, 10.557, 12.891], [6.07, 8.586, 15.959], [7.111, 5.244, 15.79], [3.552, 0.877, 17.64], [-0.029, 3.401, 15.491], [2.681, 6.189, 16.507], [6.987, 1.305, 14.63], [3.596, 10.378, 13.725], [1.379, 2.813, 14.147], [4.544, 7.614, 13.823], [2.007, 4.708, 14.586], [0.627, 6.985, 14.659], [9.948, 9.339, 13.595], [2.597, 7.802, 14.813], [8.791, 2.878, 11.431], [9.111, 7.25, 14.206], [1.358, 0.737, 14.771], [5.181, 5.139, 14.675]]}, "run_times": ["melt and quench of 2 cells with the learned potential PET-MAD, 64 runs (164 atoms): 3,988 to 5,623 s each on 4 vCPUs (AMD EPYC).", "r²SCAN relaxation, 127 runs (164 atoms): 100 to 1,087 s each on 16 vCPUs (AMD EPYC, Intel Xeon).", "HSE06 single point, 4 runs (164 atoms): 388 to 533 s each on 16 vCPUs (AMD EPYC)."]}